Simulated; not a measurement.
{"formula": "Bi2O3", "space_group": "Pccn", "property": "point defect", "of": {"defect": "Zr on Bi's site"}, "method": {"name": "r²SCAN supercell at one k-point, searched from several starting structures in PBEsol, corrected for its size, and set against HSE06's band edges", "program": "VASP 6.6.1, with our DFT code for the band edges and the permittivity, and pydefect 0.10.1 for the correction", "known_error": "Twenty donors' levels were 0.15 eV from measured ones on average, but the seven deeper than 0.1 eV were 0.4 off and the worst 1.4; formation energies were 0.5 eV off for Schottky and Frenkel pairs, nearly all in halides, and a like calculation of neutral oxygen vacancies was 0.8 eV off."}, "notes": ["Charges from +1 to −1 were calculated, in a supercell of 80 atoms whose images lie 11.2 Å apart. There, at one mean-value k-point, away from Γ, VASP relaxed eight defect structures with PBEsol, and then, with r²SCAN, the best at each charge that the defect held. A relaxation stops, often at its first step in the second functional, once it is predicted to gain under 4 meV more in the first or 8 meV in the second, and that gain is counted. One that runs out of steps may have up to 50 meV left. The size correction (after Kumagai and Oba) uses a static permittivity of 15 to 63 by axis.", "Places off the site weren't searched at a charge of +1, and so small an ion may lie lower at one. Only the nearest neighbours are listed, so longer bonds may be left out. In such a compound of Bi, HSE06's gap may be too wide as well as too narrow, and the levels' depths err with it. The edges' error also passes into the formation energies of charged states, and of those with a shallow or localised carrier."], "caution": "Some of these results are doubtful; see the notes after them.", "structure": {"cell": {"a": 5.118, "b": 12.689, "c": 5.602}, "sites": [["Bi", "8e", 0.0418, 0.1261, 0.1823], ["O", "4c", 0.25, 0.25, 0.4902], ["O", "8e", 0.1256, 0.0575, 0.8343]], "relaxed_in": "r²SCAN", "starting_structure": "a measured one from the Crystallography Open Database"}, "values": {"host_band_gap_eV": 3.27, "stable_charges": [1, 0], "transition_levels": [{"charges": "+1/0", "above_valence_band_eV": 3.26, "below_conduction_band_eV": 0.01, "kind": "shallow donor"}], "formation_energy_with_fermi_level_at_valence_band_top_eV": {"+1": -0.37, "0": 2.89, "-1": 6.68}, "formation_energy_with_fermi_level_in_mid_gap_eV": 1.27, "growth_for_these_energies": {"favours_the_defect": "most", "chemical_potentials_from_elements_at_0_K_eV": {"Zr": -6.96, "Bi": 0.0}, "in_equilibrium_with": ["elemental Bi", "solid ZrO₂ from the Materials Project"]}}, "ground_state": {"method": "r²SCAN", "program": "our DFT code", "energy_above_hull_meV_per_atom": 0, "magnetic_order": "none"}, "notes_on_the_results": {"notes": ["Aligned by the mean electrostatic potential, HSE06's valence-band top lies 0.44 eV below r²SCAN's, and its conduction-band bottom 0.17 eV above r²SCAN's, whose gap is 2.67 eV with the supercell's settings. These values leave out spin–orbit coupling, which narrows the ground state's gap by 0.09 eV. Unless it is said below, a deep level stays put while those edges move, so its depth changes by that edge's shift.", "The level (+1/0) is shallow: no deeper state of its electron was found by a search that began in PBEsol, and a hydrogen-like model with a calculated band mass of 0.59 free-electron masses binds it by roughly 0.014 eV. No negative state was found to be stable in the gap (though the crossing (+1/−1) lies only 0.25 eV inside the conduction band).", "At a charge of +1, it has 5 O at 1.94 to 2.18 Å, where Bi had 4 O at 2.09 to 2.48 Å, and lies 0.3 Å off the site, and one O atom has moved 0.9 Å towards the defect's site.", "At a charge of −1 it or the atoms near it can rearrange, but the best such structure that was found misses being stable by 0.52 eV where it comes nearest: it has 5 O at 1.97 to 2.22 Å, where Bi had 4 O at 2.09 to 2.48 Å, and lies 0.3 Å off the site.", "Where Zr has a partly filled d or f shell, its levels are less sure, since r²SCAN misplaces such a shell. At a charge of −1 the extra electrons spread widely from each of the search's usual starting structures that settled in PBEsol, whose conduction band lies too low. So three distorted starting structures were relaxed again at a k-point where that band lies 0.35 eV higher. None gave a settled structure with those electrons localised in the gap. A DX centre isn't ruled out.", "O₂ is taken as no richer than at 1000 K and 1 bar, and all else is at 0 K. With the Fermi level less than 0.37 eV above the valence-band top its energy is below zero, so it would form until it had pushed the Fermi level back.", "Another form of this crystal is 3 meV per atom lower, so this one may be unstable to a distortion that this supercell can't hold.", "The remaining notes are on the crystal's structure and ground state.", "Without spin–orbit coupling, a wide gap in r²SCAN of an oxide of Bi is typically within about 10% of the measured edge of absorption."]}, "run_times": {"this_property": ["Our DFT code, r²SCAN single point (20 atoms, 24 k-points): 14 s on 4 vCPUs (AMD EPYC).", "Our DFT code, HSE06 single point (20 atoms, 24 k-points): 51 s on 16 vCPUs (AMD EPYC).", "Our DFT code, r²SCAN single point with band energies (20 atoms, 64 k-points, bands at 4 k-points): 18 s on 4 vCPUs (AMD EPYC).", "Our DFT code, r²SCAN DFPT Γ-point phonons, permittivity and Born charges with their ground state (20 atoms, 48 k-points, further k-points of its own for the field's response): 1.7 min on 16 vCPUs (AMD EPYC).", "Our DFT code, r²SCAN DFPT Γ-point phonons with their ground state (20 atoms, 168 k-points): 2.4 min on 16 vCPUs (AMD EPYC).", "pydefect, finite-size charge corrections, 14 runs: 2 to 5 s each on 4 vCPUs, summing to 33 s.", "Its runs, timed or not, include those on the perfect crystal, and any on an element, but not those behind its hull of competing phases."]}}